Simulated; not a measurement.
{"formula": "YP7", "space_group": "P2_1/c", "property": "spin–orbit splittings at the band edges", "method": {"name": "r²SCAN with spin–orbit coupling", "program": "dft", "known_error": "In our tests on 11 semiconductors with no atom heavier than tellurium, r²SCAN's split-off energies were typically 5% under the measured ones (in Carrier and Wei, arXiv:cond-mat/0403409), while its gaps are usually too narrow, and its spin splittings have had only one test against measurement (Sakano et al., arXiv:1205.3005)."}, "notes": ["The bands, and so the gap, were made self-consistent with spin–orbit coupling, with no atom moved.", "The crystal has an inversion, which with time reversal keeps every level twofold, so no band's spins are split.", "Coordinates of k are in the reciprocal axes of the conventional cell."], "values": {"r²SCAN_gap_without_the_coupling_eV": 0.77, "r²SCAN_gap_with_the_coupling_eV": 0.77, "valence_top_at": "near k = (0.21, 0.33, 0.21)", "conduction_bottom_at": "near k = (0.5, 0.25, 0)", "valence_spin_splitting_meV": 0, "valence_spin_splitting_coefficient_α_eV_Å": 0, "conduction_spin_splitting_meV": 0, "conduction_spin_splitting_coefficient_α_eV_Å": 0}, "structure": {"cell": {"a": 6.787, "b": 11.562, "c": 10.046, "beta": 128.75}, "sites": [["Y", "4e", 0.1107, 0.152, 0.2166], ["P", "4e", 0.1653, 0.0131, 0.5052], ["P", "4e", 0.2545, 0.5969, 0.6713], ["P", "4e", 0.2834, 0.72, 0.2503], ["P", "4e", 0.3064, 0.1905, 0.0282], ["P", "4e", 0.3068, 0.0321, 0.9092], ["P", "4e", 0.3066, 0.6619, 0.0494], ["P", "4e", 0.361, 0.1155, 0.738]], "relaxed_in": "r²SCAN", "starting_structure": "a guess, made by putting other elements into another crystal's structure, and relaxing or resizing it with learned potentials"}, "ground_state": {"method": "r²SCAN", "program": "dft", "energy_above_hull_meV_per_atom": 49, "magnetic_order": "none"}, "notes_on_the_results": {"notes": ["Without the coupling, neither edge is a threefold level that lies clear of the other bands, so no split-off energy is given.", "The remaining notes are on the crystal's structure and ground state.", "At its size, the gap in r²SCAN is typically 20 to 40% too narrow, by our tests, and can be under half the real one."]}, "run_times": {"this_property": ["r²SCAN+SOC single point with band energies (32 atoms, 24 k-points, with a search for the band edges over many further k-points): 41 s on 16 vCPUs (AMD EPYC)."]}}